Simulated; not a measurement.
{"formula": "CrMn2Co", "space_group": "P4/mmm", "property": "magnetic moments under pressure", "method": {"name": "r²SCAN, from cells of slightly less and more volume with the shape and atoms relaxed, at 0 K", "program": "dft", "known_error": "In our tests of r²SCAN on three strongly magnetic metals, the net moment's fall with pressure was within 12% of the measured one in two of them, but three times too small in YFe₂, and in 29 crystals whose d ln m/d ln V was 1 or more, another meta-GGA found no magnetic order in half, and typically differed by a factor of two in the rest."}, "notes": ["r²SCAN can give V, Cr or Mn moments that are too large, or that the real metal lacks, and may then make it far too soft. In one test, on ten metals in which a third or more of the atoms were of those elements and had at least 1 μB, three bulk moduli were 24 to 43% below the measured ones, and the rest within 18%.", "The remaining notes are on the crystal's structure and ground state.", "r²SCAN puts the magnetic metals Cr, Fe and Co too low in energy beside many of their compounds, so one that has been made can seem unstable, most of all where that element is among its competing phases.", "r²SCAN can give a metal moments that are too large, or that the real one lacks, and can choose the wrong order.", "r²SCAN's large moments on Mn made several metals' volumes over 5% too large in our tests."], "caution": "The crystal's structure or ground state is in some doubt; see the notes after the results.", "structure": {"cell": {"a": 2.955, "c": 5.765}, "sites": [["Cr", "1a", 0, 0, 0], ["Mn", "2h", 0.5, 0.5, 0.2608], ["Co", "1b", 0, 0, 0.5]], "relaxed_in": "r²SCAN", "starting_structure": "a calculated one from the Alexandria database"}, "values": {"log_moment_slope_with_log_volume": 0.87, "hydrostatic_bulk_modulus_GPa": 119}, "ground_state": {"method": "r²SCAN", "program": "dft", "energy_above_hull_meV_per_atom": 12, "magnetic_order": "ferrimagnetic"}, "notes_on_the_results": {"notes": ["With 2% less and more volume (steps of 0.02 in ln V), and the shape and atoms relaxed, in the same magnetic order, the pressure changes by +2.52 and −2.23 GPa, which is a bulk modulus of 119 GPa. Each 1% of volume changes a by 0.31% and c by 0.37%.", "The integral of the spin density's size, which is 2.95 μB per atom, changes by −1.75% when squeezed and by +1.73% when stretched, so d ln m/d ln V is 0.87. The net moment changes by +0.002 and −0.002 μB per formula unit.", "The remaining notes are on the crystal's structure and ground state.", "Another structure of this formula, one from the Materials Project in space group Fm-3m, lies 9 meV per atom below the crystal."]}, "run_times": {"this_property": ["r²SCAN relaxation in a fixed cell, 7 runs (4 atoms, 3,872 k-points, spin-polarised): from 11 s (1 step) to 22 s (3 steps) on 16 vCPUs (Intel Xeon), summing to 1.8 min."]}}